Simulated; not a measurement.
{"formula": "Hg4TeS3", "space_group": "Pmn2_1", "property": "orbital make-up of the electronic states", "method": {"name": "r²SCAN+rVV10, with Löwdin's projections of the states", "program": "our DFT code", "known_error": "In our tests on 61 crystals, our DFT code and VASP agreed within 0.05 eV on a centre and 1 point on a share nine times in ten, but another choice of orbitals often changes a share by 10 to 60% of itself, and typically moves a centre by 0.1 eV, or by 0.3 for an early metal's d and 0.7 for a metal's p."}, "notes": ["Our DFT code projects the states on free atoms' orbitals, made orthogonal by Löwdin's method, and our own script averages over energy, so counts and shares are approximate.", "A shell's centre is the mean energy of the middle 80% of its filled states, over all its element's atoms, and its marks are the means around their 10% and 90% points. Its count includes its share of the bonds, so a formally empty shell has one too.", "Energies are from the Fermi level, and states are counted down to −17 eV. A shell may have gaps between its marks, so its centre is a mean and needn't be a level. Weight in a distant band can pull a mark far out, and the centre too.", "Densities of states are of both spins, and are converged to about 5%, except beside narrow peaks and in dips. Those at the Fermi level are averaged over about 0.1 eV, so beside a steep edge they take in its tail.", "The rest of the states lies in shells that aren't named, such as most elements' outer s, or in no orbital, as between the atoms. Most metals' empty p shells aren't projected on, so their neighbours' counts and shares take in part of that weight.", "These states are calculated without spin–orbit coupling, which would split Hg 5d and Te 5p."], "caution": "The crystal's structure or ground state is in some doubt; see the notes after the results.", "values": {"filled_shells": {"Hg 5d": {"electrons_per_atom": 10.0, "centre_eV": -6.71, "lower_mark_eV": -7.2, "upper_mark_eV": -5.2}, "Te 5s": {"electrons_per_atom": 1.9, "centre_eV": -11.1, "lower_mark_eV": -11.4, "upper_mark_eV": -6.6}, "Te 5p": {"electrons_per_atom": 4.9, "centre_eV": -2.16, "lower_mark_eV": -6.1, "upper_mark_eV": -0.7}, "S 3p": {"electrons_per_atom": 5.0, "centre_eV": -2.95, "lower_mark_eV": -6.9, "upper_mark_eV": -0.9}}, "states_at_the_fermi_level_per_eV_per_atom": 0.004, "mean_states_per_eV_per_atom_in_ranges_from_the_fermi_level": {"−1.5 to 0 eV": 0.58, "−0.3 to 0 eV": 0.11, "0 to 0.3 eV": 0.001, "0 to 1.5 eV": 0.022}, "shares_at_the_fermi_level_percent": {"S 3p": 57, "Te 5p": 29, "Hg 5d": 13, "the rest": 2}, "states_at_the_fermi_level_per_eV_per_atom_of_its_element": {"Hg 5d": 0.001, "Te 5s": 0.0, "Te 5p": 0.009, "S 3p": 0.006}}, "structure": {"cell": {"a": 8.534, "b": 7.395, "c": 7.014}, "sites": [["Hg", "2a", 0, 0.1493, 0], ["Hg", "2a", 0, 0.8071, 0.4663], ["Hg", "4b", 0.2368, 0.656, 0.9555], ["Te", "2a", 0, 0.1641, 0.5985], ["S", "2a", 0, 0.8191, 0.0993], ["S", "4b", 0.2459, 0.3345, 0.0929]], "relaxed_in": "r²SCAN+rVV10", "starting_structure": "a calculated one from the Alexandria database"}, "ground_state": {"method": "r²SCAN+rVV10", "program": "our DFT code", "energy_above_hull_meV_per_atom": 46, "magnetic_order": "none"}, "notes_on_the_results": {"notes": ["Within 1.5 eV of the Fermi level the density of states, per eV and atom and averaged over about 0.1 eV, is highest (0.99) at −1.45 eV. It stays above half of that from −2.88 to −0.63 eV. Unaveraged, it is under 0.002, as in a gap or a very light band, from about −0.02 to +0.28 eV.", "The remaining notes are on the crystal's structure and ground state.", "The ground state's bands, in r²SCAN+rVV10, touch or overlap only slightly, and that functional can close a real gap."]}, "run_times": {"this_property": ["Our DFT code, r²SCAN+rVV10 single point with density of states (16 atoms, 100 k-points, 720-point k-mesh for the density of states): 1.8 min on 16 vCPUs (AMD EPYC)."]}}